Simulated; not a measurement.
{"formula": "Y5Mg", "space_group": "P4/mmm", "property": "optical response and colour of a metal", "method": {"name": "r²SCAN", "program": "dft", "known_error": "In our tests on 21 metals, its reflectance near 633 nm missed the measured one by 4 percentage points in the median, but by 19 to 28 in copper, TiN and AuAl₂, and in an earlier test by 38 in VN."}, "notes": ["The spectrum is that of independent particles, without local fields or spin–orbit coupling. The free electrons' damping isn't calculated, but taken as 0.1 eV. The transitions between bands are smeared by 0.1 eV, and their lifetimes, which would smooth peaks and dips, are left out.", "A reflectance is a flat surface's at normal incidence, and the colour is that of its mirror reflection in daylight. They and ε are means over polarisations. The film is free-standing and has that mean ε, and the sunlight is AM1.5G. The sphere is far smaller than the wavelength, and a value for a range is a mean over photon energy.", "These are the figures of the magnetic order that is given, and can change much with that order. The plasma energy and colour can be far off if the moments are false.", "The lowest plasmon is taken as the first energy at which ε₁ rises through zero with an ε₂ under 2, or under 5 if that zero is sharp. The strongest peak of energy loss can lie far higher. Over 8 eV ε₁ often grazes zero, so the plasmon can be many eV wide, and another zero could have counted. Its energy hasn't been tested against measurement.", "The remaining notes are on the crystal's structure and ground state.", "r²SCAN can give a metal moments that are too large, or that the real one lacks, and can choose the wrong order."], "caution": "The crystal's structure or ground state is in some doubt; see the notes after the results.", "values": {"unscreened_plasma_energy_of_free_electrons_eV": 2.65, "least_unscreened_plasma_energy_over_polarisations_eV": 1.1, "polarisation_of_plasmon_and_onset": "across c", "lowest_plasmon_eV": 12.1, "interband_onset_eV": null, "reflectance_percent": {"450 nm": 49, "550 nm": 50, "633 nm": 50, "650 nm": 51}, "permittivity_at_633_nm": {"ε1": -1.2, "ε2": 15}, "interband_ε2": {"0.5 eV": 36, "0.75 eV": 28, "1 eV": 28, "1.25 eV": 28, "1.5 eV": 19, "2 eV": 14, "3 eV": 10, "5 eV": 3.3}, "plasmonic_quality_−ε1/ε2_at_633_nm": 0.08, "colour_CIELAB": {"L*": 76, "a*": -1, "b*": 1, "C*": 2}, "sunlight_absorbed_by_an_opaque_piece_percent": 45, "daylight_through_a_10_nm_film_percent": 30, "width_of_hyperbolic_range_eV": 0.0, "absorption_of_a_small_sphere_in_water_um2_per_um3": {"400 to 700 nm": 21, "700 to 1350 nm": 6.4}, "mean_interband_ε2_from_800_to_2500_nm": 27}, "structure": {"cell": {"a": 3.753, "c": 13.428}, "sites": [["Y", "1a", 0, 0, 0], ["Y", "2g", 0, 0, 0.3525], ["Y", "2h", 0.5, 0.5, 0.1743], ["Mg", "1d", 0.5, 0.5, 0.5]], "relaxed_in": "r²SCAN", "starting_structure": "a calculated one from the Alexandria database"}, "ground_state": {"method": "r²SCAN", "program": "dft", "energy_above_hull_meV_per_atom": 34, "magnetic_order": "antiferromagnetic", "kind_of_order_is_decided_in_this_method": false}, "notes_on_the_results": {"notes": ["The free electrons' plasma energy is 2.65 eV (3.2 across c and 1.1 along c). The plasmon is given for light polarised across c, where the crystal conducts best. That polarisation's ε₁ first rises through zero at 0.84 eV, but with an ε₂ of 24 that is too damped to count as a plasmon. The lowest zero that is sharp, or has little loss, is the plasmon at 12.10 eV.", "For light polarised across c, the ε₂ of the transitions between bands is already over 1 at 0.3 eV, the lowest energy that is looked at, so no onset is given. A clear window, in which it stays under 1 just above the plasmon, is looked for only where the plasmon lies under 5 eV.", "At 633 nm, by axis, ε is −2.3 + 14i across c and 1.0 + 16i along c. Depending on the polarisation, it reflects 51% across c and 49% along c, a contrast of 2 points.", "Between 0.5 and 5 eV, a small sphere of it in water absorbs with its most prominent peak at 4.64 eV, where its cross-section for each volume is 125 μm² per μm³ and ε is −2.2 + 3.1i for the polarisation that absorbs most. The sphere's plasmon needs ε₁ near −3.5 and a small ε₂.", "From 0.3 eV, the lowest energy that is looked at, to 0.84 eV, ε₁ is negative for one polarisation and positive for another, and that is the widest of several such stretches. But to count as hyperbolic it has to be larger in size than ε₂ in both, and no such range is 0.05 eV wide. Within that stretch it comes nearest at 0.35 eV, where ε is −67 + 77i across c and 29 + 48i along c.", "The remaining notes are on the crystal's structure and ground state.", "The magnetic order is undecided, since the lowest states are too close to rank with confidence.", "Against the structure on which the magnetic orders were first compared, the lowest one's relaxation strains the crystal by up to 1.7% and shifts atoms by up to 0.08 Å."]}, "run_times": {"this_property": ["r²SCAN single point with independent-particle optics (6 atoms, 484 k-points, 242-point k-mesh for the optics, 112 bands, k·p interpolation between the k-points, spin-polarised): 2.0 min on 4 vCPUs (AMD EPYC)."]}}